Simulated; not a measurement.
{"formula": "Rb2PdF6", "space_group": "Fm-3m", "property": "point defect", "of": {"defect": "interstitial F"}, "method": {"name": "HSE06 supercell at one k-point, with the atoms held where r²SCAN left them after a search in PBEsol, and corrected for its size", "program": "VASP 6.6.1, with our DFT code for the band gap and the permittivities, and pydefect 0.10.1 for the correction"}, "notes": ["Charges from +1 to −1 were calculated, in a supercell of 54 atoms whose images lie 10.5 Å apart. There, at one mean-value k-point, away from Γ, VASP relaxed ten defect structures with PBEsol, and then, with r²SCAN, the best at each charge that the defect held. A relaxation stops, often at its first step in the second functional, once it is predicted to gain under 4 meV more in the first or 8 meV in the second, and that gain is counted. One that runs out of steps may have up to 50 meV left. The size correction (after Kumagai and Oba) uses a static permittivity of 4.9.", "Each charge's spin was chosen at a k-point that splits degenerate levels, and in PBEsol unless another came close there, so a higher one may be the true one. Only its likeliest places were calculated, so a lower one may have been missed. Only the nearest neighbours are listed, so longer bonds may be left out.", "In such a compound of Pd, HSE06's gap may be too wide as well as too narrow, and the levels' depths err with it.", "The remaining notes are on the crystal's structure and ground state.", "In our tests on compounds of Rh, Ir, Pd, Pt or Au with oxygen or a halogen, the gap in r²SCAN was typically 30 to 50% narrower than HSE06's, which may itself be too wide."], "caution": "Some of these results are doubtful; see the notes after them.", "structure": {"cell": {"a": 8.538}, "sites": [["Rb", "8c", 0.25, 0.25, 0.25], ["Pd", "4a", 0, 0, 0], ["F", "24e", 0.2246, 0, 0]], "relaxed_in": "r²SCAN", "starting_structure": "a calculated one from the Materials Project"}, "values": {"host_band_gap_eV": 4.61, "stable_charges": [0, -1], "transition_levels": [{"charges": "0/-1", "above_valence_band_eV": 3.42, "below_conduction_band_eV": 1.19}]}, "ground_state": {"method": "r²SCAN", "program": "our DFT code", "energy_above_hull_meV_per_atom": 0, "magnetic_order": "none"}, "notes_on_the_results": {"notes": ["VASP then ran HSE06 on three of the defect's structures and on the perfect cell, with the atoms held. Those are the states that were stable in r²SCAN or might become so, and the hybrid hasn't tested any other charge. The valence-band top is the perfect cell's highest level, moved by r²SCAN's step from its k-point to the true top, and the gap of 4.6 eV is HSE06's by our DFT code.", "As the Fermi level rises through the gap, the defect's charge goes from 0 to −1. (0/−1) lies 3.42 eV above the valence-band top and 1.19 eV below the conduction-band bottom. No positive state was found to be stable in the gap (though the crossing (+1/0) lies only 0.27 eV inside the valence band).", "Counting from the valence-band top, the study from r²SCAN's energies, in the same gap, has (+1/0) at 0.59 eV; (0/−1) at 2.89 eV.", "At a charge of −1, it has 6 F at 2.43 to 2.47 Å. At a charge of 0, with one unpaired electron and 76% of the atoms' spin on one F, it has 2 F at 2.06 Å.", "At a charge of +1, HSE06 leaves a force of 1.7 eV/Å, net of any in the perfect cell, on an atom of a localised state that misses being stable by 0.27 eV, so that state might gain up to some tenths of an eV by relaxing.", "Another form of this crystal is 2 meV per atom lower, so this one may be unstable to a distortion that this supercell can't hold."], "on_the_method": {"known_error": "This sort of defect wasn't checked systematically, but donors' levels deeper than 0.1 eV were 0.3 eV from measured ones on average, and anion vacancies' 0.5 eV."}}, "run_times": {"this_property": ["Our DFT code, r²SCAN single point (9 atoms, 4×4×4 k-mesh): 6 s on 4 vCPUs (AMD EPYC).", "Our DFT code, HSE06 single point (9 atoms, 4×4×4 k-mesh): 11 s on 16 vCPUs (AMD EPYC).", "Our DFT code, r²SCAN single point with band energies (9 atoms, 5×5×5 k-mesh, bands at 4 k-points): 7 s on 4 vCPUs (AMD EPYC).", "Our DFT code, r²SCAN DFPT Γ-point phonons, permittivity and Born charges with their ground state (9 atoms, 5×5×5 k-mesh, further k-points of its own for the field's response): 17 s on 16 vCPUs (AMD EPYC).", "pydefect, finite-size charge corrections, 12 runs: 2 to 3 s each on 4 vCPUs (AMD EPYC), summing to 26 s.", "Its runs, timed or not, include those on the perfect crystal, and the semilocal search for the defect's structures."]}}